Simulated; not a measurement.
{"formula": "In2GeS4", "space_group": "Pnma", "property": "dielectric response", "method": {"name": "r²SCAN perturbation theory, at 0 K", "program": "dft", "known_error": "In our tests against measurements, in r²SCAN, electronic permittivities of main-group and closed-shell compounds were typically 4% too high (65 crystals), and static ones under 20 were 4% off (85, mostly measured at room temperature)."}, "notes": ["In our tests on crystals that have gaps under 1.5 eV and no Pb or Bi, the electronic permittivity was up to 40% off.", "The indices and the reflectance, at normal incidence, hold well below the gap and above the vibrations, and the polarisability is by Clausius and Mossotti's relation. A single permittivity is a mean over directions, and the single index and the reflectance follow from the mean electronic permittivity. The principal indices are listed lowest first, and the birefringence is their spread.", "Tensors have x along a and y in the plane of a and b, and a Born tensor is that of the atom at its site's listed position, with a row for each direction of the field. An element's sites are numbered in the structure's order.", "The listed frequencies are harmonic, at Γ and transverse, with each degenerate set given once. Stability away from Γ wasn't calculated."], "caution": "Some of these results are doubtful; see the notes after them.", "structure": {"cell": {"a": 12.707, "b": 3.891, "c": 12.839}, "sites": [["In", "4c", 0.0711, 0.25, 0.0955], ["In", "4c", 0.1247, 0.25, 0.6371], ["Ge", "4c", 0.3189, 0.25, 0.8662], ["S", "4c", 0.0889, 0.25, 0.4478], ["S", "4c", 0.265, 0.25, 0.1877], ["S", "4c", 0.3803, 0.25, 0.4741], ["S", "4c", 0.4673, 0.25, 0.7421]], "relaxed_in": "r²SCAN", "starting_structure": "a guess, made by putting other elements into another crystal's structure, and relaxing or resizing it with learned potentials"}, "values": {"static_permittivity": 16.6, "electronic_permittivity": 7.99, "ionic_permittivity": 8.65, "refractive_index": 2.83, "principal_refractive_indices": [2.719, 2.836, 2.922], "birefringence": 0.203, "reflectance_below_the_gap": 0.228, "electronic_polarisability_Å3_per_formula_unit": 26.5, "static_permittivity_tensor": [[13.3, 0, 0], [0, 21.3, 0], [0, 0, 15.4]], "electronic_permittivity_tensor": [[7.39, 0, 0], [0, 8.54, 0], [0, 0, 8.04]], "born_charges_e": [{"site": "In1", "mean": 3.64, "tensor": [[3.08, 0, 0.6], [0, 3.95, 0], [0.38, 0, 3.88]]}, {"site": "In2", "mean": 3.39, "tensor": [[3.84, 0, -0.12], [0, 3.17, 0], [0.24, 0, 3.17]]}, {"site": "Ge", "mean": 2.74, "tensor": [[2.17, 0, -0.4], [0, 3.91, 0], [-0.13, 0, 2.15]]}, {"site": "S1", "mean": -2.44, "tensor": [[-1.44, 0, 0.03], [0, -3.46, 0], [0.44, 0, -2.41]]}, {"site": "S2", "mean": -2.57, "tensor": [[-2.92, 0, 0.2], [0, -3.09, 0], [0.6, 0, -1.72]]}, {"site": "S3", "mean": -2.3, "tensor": [[-2.13, 0, 0.18], [0, -2.59, 0], [0.34, 0, -2.19]]}, {"site": "S4", "mean": -2.45, "tensor": [[-2.61, 0, -0.03], [0, -1.89, 0], [0.17, 0, -2.86]]}], "infrared_active_frequencies_cm-1": [43, 51, 52, 60, 63, 68, 80, 86, 106, 109, 125, 133, 172, 177, 180, 188, 220, 222, 222, 236, 239, 246, 253, 273, 275, 284, 298, 300, 313, 323, 329, 342], "permittivity_that_each_adds": [0.03, 0.03, 0.0, 0.45, 0.03, 0.01, 0.29, 0.0, 0.06, 0.02, 0.04, 0.06, 0.65, 2.4, 0.35, 0.53, 0.45, 1.01, 0.62, 0.01, 0.01, 0.12, 0.99, 0.16, 0.0, 0.01, 0.0, 0.23, 0.01, 0.02, 0.08, 0.0], "other_optical_frequencies_cm-1": [36, 42, 49, 50, 52, 55, 55, 60, 61, 62, 75, 78, 80, 81, 81, 106, 113, 118, 121, 141, 144, 175, 179, 180, 181, 183, 194, 221, 224, 230, 237, 243, 245, 245, 248, 250, 255, 262, 280, 295, 298, 298, 300, 301, 306, 319, 322, 334, 340], "highest_polar_longitudinal_frequency_cm-1": 342}, "ground_state": {"method": "r²SCAN", "program": "dft", "energy_above_hull_meV_per_atom": 43, "magnetic_order": "none"}, "notes_on_the_results": {"notes": ["The k-mesh may be coarse for the vibrations. It wasn't refined further, since a small error in their forces would change the static permittivity by under 4%.", "The least direct gap is only 0.91 eV in r²SCAN, whose gaps are usually too narrow, so the electronic permittivity and the figures that grow with it may be too large. In our tests r²SCAN's ε∞ was 7% above measurement in GaAs, but 29% in Cu₂O, whose band edge has d states.", "Of the 8.65 that the ions add to the mean permittivity, 2.40 comes from the vibration at 177 cm⁻¹ (kinetic energy 79% S and 16% Ge), 1.01 from that at 222 cm⁻¹ (83% S and 12% In) and 0.99 from that at 253 cm⁻¹ (79% S and 18% In). The lowest vibration that adds 0.1 or more is at 60 cm⁻¹ (51% Ge, 36% In and 12% S), and adds 0.45. The polar vibrations' mean frequency, weighted by what each adds and taken over inverse squares, is 150 cm⁻¹. That leaves out those under 60 cm⁻¹, which together add only 0.06.", "The lowest optical vibration's kinetic energy is 67% In, 23% S and 10% Ge, and the highest one's 85% S and 11% In.", "The structure's symmetry forbids piezoelectricity.", "The remaining notes are on the crystal's structure and ground state.", "At its size, the gap in r²SCAN is typically 20 to 40% too narrow, by our tests, and can be under half the real one."]}, "run_times": {"this_property": ["r²SCAN DFPT Γ-point phonons, permittivity and Born charges with their ground state (28 atoms, 40 k-points, 176-point k-mesh for the density and further k-points of its own for the field's response): 5.3 min on 16 vCPUs (AMD EPYC)."]}}